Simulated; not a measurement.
{"formula": "SrVO2(SeO3)F", "space_group": "Pbca", "property": "electric field gradients and quadrupole couplings", "method": {"name": "r²SCAN", "program": "dft", "known_error": "In our tests on 74 crystals, 83 quadrupole couplings of various elements lay typically 10% from the measured ones, and within 25% four times in five, though small ones can be far off."}, "notes": ["The gradients are for atoms at rest. Vzz is the tensor's principal value of largest size. A coupling is the size of eQVzz/h, for the isotope's tabulated quadrupole moment Q (Stone, IAEA, INDC(NDS)-0833, 2021). A site's number counts its element's sites in the structure's order.", "The remaining notes are on the crystal's structure and ground state.", "In our tests on thirteen oxides of pentavalent V, the gap in r²SCAN was from 13% narrower than the measured one to 30% wider, and more often wider."], "values": {"sites": {"Sr": {"Vzz_1e21_V_per_m2": -5.24, "asymmetry": 0.27, "isotope": "87Sr", "quadrupole_coupling_size_MHz": 38.7, "highest_NQR_line_MHz": 6.41}, "V": {"Vzz_1e21_V_per_m2": -6.3, "asymmetry": 0.55, "Vzz_axis": "at 49° to its shortest bond (to O)", "isotope": "51V", "quadrupole_coupling_size_MHz": 7.93, "highest_NQR_line_MHz": 1.64}, "Se": {"Vzz_1e21_V_per_m2": -37.7, "asymmetry": 0.32}, "O1": {"Vzz_1e21_V_per_m2": 3.26, "asymmetry": 0.28, "isotope": "17O", "quadrupole_coupling_size_MHz": 2.02, "highest_NQR_line_MHz": 0.597}, "O2": {"Vzz_1e21_V_per_m2": 13.8, "asymmetry": 0.05, "isotope": "17O", "quadrupole_coupling_size_MHz": 8.54, "highest_NQR_line_MHz": 2.56}, "O3": {"Vzz_1e21_V_per_m2": 14.0, "asymmetry": 0.37, "isotope": "17O", "quadrupole_coupling_size_MHz": 8.65, "highest_NQR_line_MHz": 2.53}, "O4": {"Vzz_1e21_V_per_m2": 3.31, "asymmetry": 0.43, "isotope": "17O", "quadrupole_coupling_size_MHz": 2.05, "highest_NQR_line_MHz": 0.595}, "O5": {"Vzz_1e21_V_per_m2": 13.2, "asymmetry": 0.36, "isotope": "17O", "quadrupole_coupling_size_MHz": 8.14, "highest_NQR_line_MHz": 2.38}, "F": {"Vzz_1e21_V_per_m2": 5.28, "asymmetry": 0.21}}}, "structure": {"cell": {"a": 8.033, "b": 12.888, "c": 9.806}, "sites": [["Sr", "8c", 0.136, 0.1792, 0.2341], ["V", "8c", 0.0862, 0.5962, 0.9511], ["Se", "8c", 0.1707, 0.5915, 0.5542], ["O", "8c", 0.0484, 0.0158, 0.373], ["O", "8c", 0.1284, 0.6122, 0.391], ["O", "8c", 0.1363, 0.1545, 0.5692], ["O", "8c", 0.1859, 0.6684, 0.8428], ["O", "8c", 0.2288, 0.0387, 0.0575], ["F", "8c", 0.0982, 0.7011, 0.1061]], "relaxed_in": "r²SCAN", "starting_structure": "a measured one from the Crystallography Open Database"}, "ground_state": {"method": "r²SCAN", "program": "dft", "energy_above_hull_meV_per_atom": 0, "magnetic_order": "none"}, "notes_on_the_results": {"notes": ["By Löwdin's projections, V's d orbitals hold 3.22 electrons, and dxy + dx²−y² − (dxz + dyz)/2 − dz² is −0.18, with z along the axis of Vzz. These counts move charge from anions to cations, so they compare only between sites with like neighbours, and to about 0.03 electron. A positive imbalance makes Vzz more positive, but uneven p orbitals, which aren't counted, often outweigh it."]}, "run_times": {"this_property": ["r²SCAN single point with electric field gradients (72 atoms, 54 k-points): 59 s on 16 vCPUs (AMD EPYC).", "r²SCAN single point (72 atoms, 54 k-points): 86 s on 16 vCPUs (AMD EPYC).", "Together these used 39 vCPU-minutes."]}}